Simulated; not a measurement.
{"formula": "Tl2PbHfSe4", "space_group": "C2/c", "property": "spin–orbit splittings at the band edges", "method": {"name": "r²SCAN with spin–orbit coupling", "program": "dft", "known_error": "In our tests on 11 semiconductors with no atom heavier than tellurium, r²SCAN's split-off energies were typically 5% under the measured ones (in Carrier and Wei, arXiv:cond-mat/0403409), while its gaps are usually too narrow, and its spin splittings have had only one test against measurement (Sakano et al., arXiv:1205.3005)."}, "notes": ["The bands, and so the gap, were made self-consistent with spin–orbit coupling, with no atom moved.", "The crystal has an inversion, which with time reversal keeps every level twofold, so no band's spins are split.", "Coordinates of k are in the reciprocal axes of the conventional cell.", "The remaining notes are on the crystal's structure and ground state.", "Without spin–orbit coupling, the gap in r²SCAN+rVV10 of a compound of Pb, Bi or Po can be far wider than the real one, as it is in PbTe and Bi₂Te₃.", "With spin–orbit coupling a gap in r²SCAN+rVV10 is usually too narrow, so it needn't be nearer the real one than the gap without."], "values": {"r²SCAN_gap_without_the_coupling_eV": 0.85, "r²SCAN_gap_with_the_coupling_eV": 0.57, "valence_top_at": "zone-boundary point k = (1, 0, 0)", "conduction_bottom_at": "Γ", "valence_spin_splitting_meV": 0, "valence_spin_splitting_coefficient_α_eV_Å": 0, "conduction_spin_splitting_meV": 0, "conduction_spin_splitting_coefficient_α_eV_Å": 0}, "structure": {"cell": {"a": 15.937, "b": 8.498, "c": 6.994, "beta": 109.15}, "sites": [["Tl", "8f", 0.248, 0.1261, 0.2282], ["Pb", "4e", 0, 0.8774, 0.25], ["Hf", "4e", 0, 0.3771, 0.25], ["Se", "8f", 0.0987, 0.3973, 0.0039], ["Se", "8f", 0.1088, 0.1582, 0.4667]], "relaxed_in": "r²SCAN+rVV10", "starting_structure": "a measured one from the Crystallography Open Database"}, "ground_state": {"method": "r²SCAN+rVV10", "program": "dft", "energy_above_hull_meV_per_atom": 0, "magnetic_order": "none"}, "notes_on_the_results": {"notes": ["Without the coupling, neither edge is a threefold level that lies clear of the other bands, so no split-off energy is given."]}, "run_times": {"this_property": ["r²SCAN single point, 2 runs (16 atoms): 18 s (24 k-points) and 41 s (100 k-points) on 4 vCPUs (Intel Xeon).", "r²SCAN single point with band energies, 2 runs (16 atoms, 24 k-points): 28 s (bands at 77 k-points) and 53 s (bands at 22 k-points) on 4 vCPUs.", "r²SCAN+SOC single point with band energies (16 atoms, 24 k-points, with a search for the band edges over many further k-points): 49 s on 16 vCPUs (AMD EPYC).", "Together these used 22 vCPU-minutes."]}}